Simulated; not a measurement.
{"step": "Ti(CH3)Br3* → TiBr3* + CH3*", "face": "Al₃Ti(110)", "about": "Part of a network of reactions for the thermal atomic layer deposition of Al3Ti on itself. The slab was cut from the crystal at rev-vdW-DF2's lattice (a = 3.833, c = 8.610 Å), and is 8.1 Å thick, with its lowest 57% of atoms held and Al outermost. In rev-vdW-DF2 it had the lowest surface energy of 23 endings of 9 low-index faces that aren't polar, each in its smallest cell, at chemical potentials midway between those of the film's equilibria with its two neighbouring solids. In rev-vdW-DF2's tests of this slab with Cl, CO and an adatom, a finer k-mesh than the energies' moved an energy of adsorption by up to 0.03 eV (1.9%), a wider cell (where the site was the same) by 0.007 eV (0.5%), and more held layers by 0.07 eV (4.5%), where the percentages are of those energies' mean size.", "method": "Plane-wave PAW DFT in our DFT code. rev-vdW-DF2 made the structures and vibrations, from starts that learned potentials proposed, and r²SCAN+rVV10, optB88-vdW and RPBE are single points on those structures. optB88-vdW is close kin to rev-vdW-DF2, so their agreement shows little, and RPBE has no dispersion, so it binds large fragments too weakly. A star marks what is adsorbed. Each fragment is alone in its cell on a clean face, where a film that grows is crowded and rough. Energies are electronic, with no zero-point energy unless they say so. The slab is Al66Ti18, with its lowest 48 atoms held, in a cell of 1.40 nm² by 25 Å, with a dipole correction. Its k-mesh is 2×2 shifted for structures and 3×3 shifted for energies, which are extrapolated from a Gaussian smearing of 0.2 eV. Each energy had a search for lower electronic states. rev-vdW-DF2's also tested for a magnet, and the other methods have spin only where it found one. Wavenumbers are with the slab held still, so by the reduced mass the stretch of a bond to one of its atoms is too low, by up to about half where that atom is much the lighter. Reactants and products are each at their lowest found, and apart, from runs that aren't among those timed here. Atoms count as bonded within 1.22 times the sum of their covalent radii plus 0.1 Å, and hollows of different stacking aren't told apart.", "search": "The learned potential PET-MAD began 18 scans and 40 guesses with the bonds half made, and refined the lowest, which it also tried at 24 other places. Another learned potential climbed from 32 copies of the lowest tops. DFT tried 2 of the lowest paths, and a lower one may exist. Moves between sites and conformers are taken to be faster than the step. One calculator jumped between all these structures, which is the likely cause of any warning on its trajectory's energy.", "known_errors": ["Against 15 barriers of small molecules on Ru, Rh, Ir and NiAl, derived from measurements (three are those of functionals that match molecular beams, one of them RPBE), the mean absolute error was 0.41 eV (46% of the mean size) in rev-vdW-DF2, 0.50 (55%) in r²SCAN+rVV10, 0.35 (39%) in optB88-vdW and 0.16 (18%) in RPBE. On average rev-vdW-DF2 put the 7 from the gas 0.56 eV (77%) too low, the 5 splittings on the surface 0.29 eV (31%) too low and the 3 recombinations 0.28 eV (22%) too high. In rev-vdW-DF2, 29 differences between them of over 0.2 eV (0.87 on average) were 58% off, and 86% had the right sign. So rev-vdW-DF2 missed our pass mark (0.2 eV and 25%, with differences under 50% off and 85% right in sign). RPBE met it. Trends between faces are barely tested. No measured case had a halogen, a precursor or a large ligand, or was on Mo or a silicide.", "In all 26 whole reactions that were checked against tabulated enthalpies (of metal halides, carbonyls and RuO₄), all four methods put the way from the gaseous precursor to the film too far uphill, by a mean 1.6 to 1.9 eV a molecule (47% to 57% of the mean size). Their spread doesn't show this error, and how it's shared among the steps is unknown.", "A random 162 steps were searched again on PET-MAD alone, about three times as hard and from another seed. In rev-vdW-DF2 its top was over 0.1 eV lower (about 14% of a typical barrier) in 24, and that much higher in 11. Only 10 of the lower ones were converged saddles that lead to the products, and those were at most 0.5 eV lower.", "As a test of the program alone, VASP made r²SCAN+rVV10 single points on the same structures for 1099 steps of smaller fragments without spin. Its barriers differed from our DFT code's by a mean 0.004 eV (0.6% of their mean size), and by at most 0.03."], "outcome": "In DFT a rough band between a minimum of the reactants and one of the products showed no saddle above both, so the top is the highest minimum on it.", "top_above_the_reactants_eV": {"rev-vdW-DF2": 0.54, "r²SCAN+rVV10": 0.43, "optB88-vdW": 0.53, "RPBE": 0.43, "range": "0.11 eV, 23% of their mean size (0.11 eV without RPBE)"}, "reaction_energy_eV": {"rev-vdW-DF2": 0.28, "r²SCAN+rVV10": 0.22, "optB88-vdW": 0.23, "RPBE": 0.02, "range": "0.26 eV, 139% of their mean size (0.06 eV without RPBE)", "signs": "too near zero to tell"}, "rates": {"about": "By transition-state theory, at kT/h over the highest in free energy of the top and the two sides, with no tunnelling, diffusion or count of equivalent paths. Where two fragments meet, a constant is per site, and is to be multiplied by both coverages. The adsorbate's atoms vibrate harmonically on a rigid slab, with imaginary modes and those under 50 cm⁻¹ raised to that, which understates the entropy of what is loosely bound.", "°C": [200, 300, 400], "forward": {"rev-vdW-DF2_zero_point_change_to_the_top_eV": -0.04, "rev-vdW-DF2_prefactor_over_the_top_at_300_°C_per_s": "4.5e+14", "log10_rate_constant_per_s": {"rev-vdW-DF2": [9.3, 10.3, 11.1], "r²SCAN+rVV10": [10.4, 11.2, 11.9], "optB88-vdW": [9.3, 10.4, 11.1], "RPBE": [10.4, 11.3, 11.9], "range": [1.1, 1.0, 0.8], "range_without_RPBE": [1.1, 0.9, 0.8]}}, "backward": {"rev-vdW-DF2_zero_point_change_to_the_top_eV": -0.02, "rev-vdW-DF2_prefactor_over_the_top_at_300_°C_per_s": "7.5e+12", "log10_rate_constant_per_s": {"rev-vdW-DF2": [10.2, 10.7, 11.1], "r²SCAN+rVV10": [10.7, 11.2, 11.5], "optB88-vdW": [9.8, 10.4, 10.8], "RPBE": [8.6, 9.4, 10.0], "range": [2.1, 1.8, 1.5], "range_without_RPBE": [0.9, 0.8, 0.7]}}}, "in_rev-vdW-DF2": {"apart": {"Ti(CH3)Br3*": "Ti to 4 Al and 1 Ti; Br to 1 Al (×3); C to 1 Al", "TiBr3*": "Ti to 4 Al and 1 Ti; Br to 1 Al (×3)", "CH3*": "C to 1 Al"}, "along_the_path": {"before": {"eV_against_the_top_on_the_structures_mesh": -0.54, "parting_Ti1–C5_Å": 2.34, "bonded": "Ti to 4 Al and 1 Ti; Br to 1 Al (×3); C to 1 Al"}, "top": {"eV_against_the_top_on_the_structures_mesh": 0.0, "parting_Ti1–C5_Å": 3.82, "bonded": "Ti to 4 Al and 1 Ti; Br to 1 Al (×3); C to 2 Al"}, "after": {"eV_against_the_top_on_the_structures_mesh": 0.0, "parting_Ti1–C5_Å": 3.82, "bonded": "Ti to 4 Al and 1 Ti; Br to 1 Al (×3); C to 2 Al"}}, "at_the_top": {"bonds_to_the_slab_Å": {"Ti1–Ti(s)": [2.69], "Ti1–Al(s)": [2.83, 2.94, 2.95, 3.08], "Br2–Al(s)": [2.59], "Br3–Al(s)": [2.61], "Br4–Al(s)": [2.73], "C5–Al(s)": [2.14, 2.35]}, "own_bonds_Å": {"Ti1–Br2": 2.57, "Ti1–Br3": 2.55, "Ti1–Br4": 2.48, "C5–H6": 1.1, "C5–H7": 1.1, "C5–H8": 1.12}, "bader_charge_e": -1.72, "bader_charges_e": {"Ti1": 1.12, "Br2": -0.7, "Br3": -0.68, "Br4": -0.65, "C5": -0.84, "H6": 0.03, "H7": 0.04, "H8": -0.04}, "work_function_eV": {"clean": 4.3, "with_it": 4.42}, "d_band_centre_of_the_bonded_atoms_when_clean_eV": 1.23, "moment_of_the_cell_μB": 0.44, "largest_move_of_a_slab_atom_Å": 0.11, "wavenumbers_cm-1": "81i 30 38 51 62 76 85 97 108 118 122 135 217 231 267 362 536 591 1203 1341 1379 2793 2945 3016", "structure_Å": "Ti1 0.00 0.00 1.46; Br2 0.89 -2.10 2.64; Br3 1.72 1.53 2.54; Br4 -1.97 1.06 2.54; C5 -2.80 -2.58 1.78; H6 -2.50 -3.61 2.04; H7 -2.37 -1.87 2.50; H8 -3.89 -2.55 2.02; Ti(s) -0.17 -0.11 -1.22; Al(s) -1.59 -2.23 0.05; Al(s) 1.22 2.13 0.05; Al(s) 1.20 -2.32 0.08; Al(s) -1.55 2.06 0.03; Al(s) -4.26 -2.24 -0.03"}}, "notes": ["Another path has a saddle in rev-vdW-DF2, at +0.42 eV from this top."], "doubts": ["Some of these results are doubtful; see the notes after them."], "notes_on_the_results": {"doubts": ["TiBr3* has a moment in r²SCAN+rVV10 that differs from rev-vdW-DF2's by over 2 μB, so that energy may include the slab's own magnetism.", "TiBr3* had the program's warning on its electronic state: unconfirmed state.", "The top has an imaginary mode, of 81i cm⁻¹, so a lower structure may lie near.", "The top has a moment in r²SCAN+rVV10 that differs from rev-vdW-DF2's by over 2 μB, so that energy may include the slab's own magnetism."]}, "run_times": ["a search for a fragment's poses with the learned potential PET-MAD (92 atoms): 705 s on 16 vCPUs (Intel Xeon).", "a search for a step's saddles with the learned potential PET-MAD (92 atoms): 719 s on 16 vCPUs (Intel Xeon).", "rev-vdW-DF2 search for a saddle and its ends in our DFT code, with the learned potential PET-MAD choosing the steps (92 atoms): 1,746 s on 16 vCPUs (AMD EPYC).", "rev-vdW-DF2 relaxation of a slab in our DFT code (84 atoms): 22 s on 16 vCPUs (AMD EPYC).", "rev-vdW-DF2 single point on a slab in our DFT code, with a search for lower electronic states, 3 runs (84 to 92 atoms): 16 to 1,458 s each on 16 vCPUs (AMD EPYC, Intel Xeon).", "r²SCAN+rVV10 single point on a slab in our DFT code, with a search for lower electronic states, 2 runs (84 to 92 atoms): 87 to 857 s each on 16 vCPUs (AMD EPYC).", "optB88-vdW single point on a slab in our DFT code, with a search for lower electronic states, 2 runs (84 to 92 atoms): 23 to 659 s each on 16 vCPUs (AMD EPYC, Intel Xeon).", "RPBE single point on a slab in our DFT code, with a search for lower electronic states, 2 runs (84 to 92 atoms): 21 to 539 s each on 16 vCPUs (AMD EPYC, Intel Xeon).", "searches for saddles and their ends with a learned potential, and not DFT (92 atoms): 39 s on one shared H100.", "rev-vdW-DF2 force constants of an adsorbate by finite differences in our DFT code, 2 runs (92 atoms): 407 to 731 s each on 16 vCPUs (AMD EPYC, Intel Xeon)."]}